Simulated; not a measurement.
{"series": "exchange with a surface group, as the crystal changes (reaction: SiH₄(g) + Cl* → SiH₃* + HCl(g); face: (001)-2×1; cover of the other sites: Cl)", "what_changes": "the crystal", "about": "These values are gathered from the members' own records, and the series may have further members that aren't given here. A pair of members is compared in the methods that have both. The methods disagree on it if two put it in opposite orders, each by more than any stated margin, and it's otherwise too close to tell if one is within that margin. Signs are counted likewise. A percentage is null where the mean size is within the margin. Agreement between methods doesn't show that they're right.", "quantities": [{"quantity": "the barrier from the lowest earlier minimum on the surface to the saddle, in eV", "methods_and_checks": [{"for": ["Ge, at a surface Ge atom"], "about": "Plane-wave PAW DFT on slabs in the DFT code, with no zero-point terms. A learned potential proposed the structures, r²SCAN+rVV10 converged them, and any other method is a single point on those. This sort of step hasn't been checked against measurements. Where 17 of our saddles' energies from the gas were set against experiments, mostly for small molecules on silicon and metals, r²SCAN+rVV10 was off by 0.38 eV on average (70% of their mean size), and too low in 16. On the same structures the error was 0.30 eV (55%) in rev-vdW-DF2, 0.28 eV (51%) in RPBE. RPBE has no dispersion term, so can put a state that dispersion binds, as it does a large adsorbed molecule, far too high. The methods' agreement is therefore also counted without it."}, {"for": ["Si, at a surface Si atom"], "about": "Plane-wave PAW DFT on slabs in the DFT code, with no zero-point terms. A learned potential proposed the structures, r²SCAN+rVV10 converged them, and any other method is a single point on those. This sort of step hasn't been checked against measurements. Where 17 of our saddles' energies from the gas were set against experiments, mostly for small molecules on silicon and metals, r²SCAN+rVV10 was off by 0.38 eV on average (70% of their mean size), and too low in 16. On the same structures the error was 0.30 eV (55%) in rev-vdW-DF2, 0.28 eV (51%) in RPBE. RPBE has no dispersion term, so can put a state that dispersion binds, as it does a large adsorbed molecule, far too high. The methods' agreement is therefore also counted without it. A value “on a cluster” is a hybrid's on the slab, corrected to the named method on a cluster that is cut from it, and so isn't independent of that hybrid's."}], "members": [{"member": "Ge, at a surface Ge atom", "r²SCAN+rVV10": 1.46, "HSE06-D3(BJ)": 1.48, "rev-vdW-DF2": 1.36, "RPBE": 1.82, "ωB97M-V": 1.66}, {"member": "Si, at a surface Si atom", "note": "Its own record lists a doubt.", "r²SCAN+rVV10": 1.89, "CCSD(T) on a cluster": 2.06, "HSE06-D3(BJ)": 1.86, "rev-vdW-DF2": 1.78, "RPBE": 2.51, "ωB97M-V": 2.02}], "agreement": {"margin": 0.03, "all methods but RPBE and CCSD(T) on a cluster": {"on_each_member's_sign": {"agree": 2, "disagree": 0}, "on_each_pair's_order": {"agree": 1, "disagree": 0}}, "all methods": {"on_each_member's_sign": {"agree": 2, "disagree": 0}, "on_each_pair's_order": {"agree": 1, "disagree": 0}}, "HSE06-D3(BJ) against r²SCAN+rVV10": {"on_each_member's_sign": {"agree": 2, "disagree": 0}, "on_each_pair's_order": {"agree": 1, "disagree": 0}, "mean_difference": -0.005, "mean_absolute_difference_as_percent_of_the_mean_size": 1.5, "mean_absolute_difference_in_changes_between_members_as_percent_of_their_mean_size": 11.6}, "rev-vdW-DF2 against r²SCAN+rVV10": {"on_each_member's_sign": {"agree": 2, "disagree": 0}, "on_each_pair's_order": {"agree": 1, "disagree": 0}, "mean_difference": -0.105, "mean_absolute_difference_as_percent_of_the_mean_size": 6.3, "mean_absolute_difference_in_changes_between_members_as_percent_of_their_mean_size": 2.3}, "ωB97M-V against r²SCAN+rVV10": {"on_each_member's_sign": {"agree": 2, "disagree": 0}, "on_each_pair's_order": {"agree": 1, "disagree": 0}, "mean_difference": 0.165, "mean_absolute_difference_as_percent_of_the_mean_size": 9.9, "mean_absolute_difference_in_changes_between_members_as_percent_of_their_mean_size": 16.3}, "RPBE against r²SCAN+rVV10": {"on_each_member's_sign": {"agree": 2, "disagree": 0}, "on_each_pair's_order": {"agree": 1, "disagree": 0}, "mean_difference": 0.49, "mean_absolute_difference_as_percent_of_the_mean_size": 29.3, "mean_absolute_difference_in_changes_between_members_as_percent_of_their_mean_size": 60.5}}}, {"quantity": "the largest rise on the whole way from the reactants to the products, any desorption included, in eV", "methods_and_checks": [{"for": ["Ge, at a surface Ge atom"], "about": "Plane-wave PAW DFT on slabs in the DFT code, with no zero-point terms. A learned potential proposed the structures, r²SCAN+rVV10 converged them, and any other method is a single point on those. This sort of step hasn't been checked against measurements. Where 17 of our saddles' energies from the gas were set against experiments, mostly for small molecules on silicon and metals, r²SCAN+rVV10 was off by 0.38 eV on average (70% of their mean size), and too low in 16. On the same structures the error was 0.30 eV (55%) in rev-vdW-DF2, 0.28 eV (51%) in RPBE. RPBE has no dispersion term, so can put a state that dispersion binds, as it does a large adsorbed molecule, far too high. The methods' agreement is therefore also counted without it."}, {"for": ["Si, at a surface Si atom"], "about": "Plane-wave PAW DFT on slabs in the DFT code, with no zero-point terms. A learned potential proposed the structures, r²SCAN+rVV10 converged them, and any other method is a single point on those. This sort of step hasn't been checked against measurements. Where 17 of our saddles' energies from the gas were set against experiments, mostly for small molecules on silicon and metals, r²SCAN+rVV10 was off by 0.38 eV on average (70% of their mean size), and too low in 16. On the same structures the error was 0.30 eV (55%) in rev-vdW-DF2, 0.28 eV (51%) in RPBE. RPBE has no dispersion term, so can put a state that dispersion binds, as it does a large adsorbed molecule, far too high. The methods' agreement is therefore also counted without it. A value “on a cluster” is a hybrid's on the slab, corrected to the named method on a cluster that is cut from it, and so isn't independent of that hybrid's."}], "members": [{"member": "Ge, at a surface Ge atom", "r²SCAN+rVV10": 1.46, "HSE06-D3(BJ)": 1.48, "rev-vdW-DF2": 1.36, "RPBE": 2.15, "ωB97M-V": 1.66}, {"member": "Si, at a surface Si atom", "note": "Its own record lists a doubt.", "r²SCAN+rVV10": 1.89, "CCSD(T) on a cluster": 2.06, "HSE06-D3(BJ)": 1.86, "rev-vdW-DF2": 1.78, "RPBE": 2.63, "ωB97M-V": 2.02}], "agreement": {"margin": 0.03, "all methods but RPBE and CCSD(T) on a cluster": {"on_each_member's_sign": {"agree": 2, "disagree": 0}, "on_each_pair's_order": {"agree": 1, "disagree": 0}}, "all methods": {"on_each_member's_sign": {"agree": 2, "disagree": 0}, "on_each_pair's_order": {"agree": 1, "disagree": 0}}, "HSE06-D3(BJ) against r²SCAN+rVV10": {"on_each_member's_sign": {"agree": 2, "disagree": 0}, "on_each_pair's_order": {"agree": 1, "disagree": 0}, "mean_difference": -0.005, "mean_absolute_difference_as_percent_of_the_mean_size": 1.5, "mean_absolute_difference_in_changes_between_members_as_percent_of_their_mean_size": 11.6}, "rev-vdW-DF2 against r²SCAN+rVV10": {"on_each_member's_sign": {"agree": 2, "disagree": 0}, "on_each_pair's_order": {"agree": 1, "disagree": 0}, "mean_difference": -0.105, "mean_absolute_difference_as_percent_of_the_mean_size": 6.3, "mean_absolute_difference_in_changes_between_members_as_percent_of_their_mean_size": 2.3}, "ωB97M-V against r²SCAN+rVV10": {"on_each_member's_sign": {"agree": 2, "disagree": 0}, "on_each_pair's_order": {"agree": 1, "disagree": 0}, "mean_difference": 0.165, "mean_absolute_difference_as_percent_of_the_mean_size": 9.9, "mean_absolute_difference_in_changes_between_members_as_percent_of_their_mean_size": 16.3}, "RPBE against r²SCAN+rVV10": {"on_each_member's_sign": {"agree": 2, "disagree": 0}, "on_each_pair's_order": {"agree": 1, "disagree": 0}, "mean_difference": 0.715, "mean_absolute_difference_as_percent_of_the_mean_size": 42.7, "mean_absolute_difference_in_changes_between_members_as_percent_of_their_mean_size": 11.6}}}, {"quantity": "the saddle's energy from the gas, in eV", "methods_and_checks": [{"for": ["Ge, at a surface Ge atom"], "about": "Plane-wave PAW DFT on slabs in the DFT code, with no zero-point terms. A learned potential proposed the structures, r²SCAN+rVV10 converged them, and any other method is a single point on those. This sort of step hasn't been checked against measurements. Where 17 of our saddles' energies from the gas were set against experiments, mostly for small molecules on silicon and metals, r²SCAN+rVV10 was off by 0.38 eV on average (70% of their mean size), and too low in 16. On the same structures the error was 0.30 eV (55%) in rev-vdW-DF2, 0.28 eV (51%) in RPBE. RPBE has no dispersion term, so can put a state that dispersion binds, as it does a large adsorbed molecule, far too high. The methods' agreement is therefore also counted without it."}, {"for": ["Si, at a surface Si atom"], "about": "Plane-wave PAW DFT on slabs in the DFT code, with no zero-point terms. A learned potential proposed the structures, r²SCAN+rVV10 converged them, and any other method is a single point on those. This sort of step hasn't been checked against measurements. Where 17 of our saddles' energies from the gas were set against experiments, mostly for small molecules on silicon and metals, r²SCAN+rVV10 was off by 0.38 eV on average (70% of their mean size), and too low in 16. On the same structures the error was 0.30 eV (55%) in rev-vdW-DF2, 0.28 eV (51%) in RPBE. RPBE has no dispersion term, so can put a state that dispersion binds, as it does a large adsorbed molecule, far too high. The methods' agreement is therefore also counted without it. A value “on a cluster” is a hybrid's on the slab, corrected to the named method on a cluster that is cut from it, and so isn't independent of that hybrid's."}], "members": [{"member": "Ge, at a surface Ge atom", "r²SCAN+rVV10": 1.35, "HSE06-D3(BJ)": 1.31, "rev-vdW-DF2": 1.26, "RPBE": 2.15, "ωB97M-V": 1.48}, {"member": "Si, at a surface Si atom", "note": "Its own record lists a doubt.", "r²SCAN+rVV10": 1.78, "CCSD(T) on a cluster": 1.93, "HSE06-D3(BJ)": 1.7, "rev-vdW-DF2": 1.67, "RPBE": 2.63, "ωB97M-V": 1.88}], "agreement": {"margin": 0.03, "all methods but RPBE and CCSD(T) on a cluster": {"on_each_member's_sign": {"agree": 2, "disagree": 0}, "on_each_pair's_order": {"agree": 1, "disagree": 0}}, "all methods": {"on_each_member's_sign": {"agree": 2, "disagree": 0}, "on_each_pair's_order": {"agree": 1, "disagree": 0}}, "HSE06-D3(BJ) against r²SCAN+rVV10": {"on_each_member's_sign": {"agree": 2, "disagree": 0}, "on_each_pair's_order": {"agree": 1, "disagree": 0}, "mean_difference": -0.06, "mean_absolute_difference_as_percent_of_the_mean_size": 3.8, "mean_absolute_difference_in_changes_between_members_as_percent_of_their_mean_size": 9.3}, "rev-vdW-DF2 against r²SCAN+rVV10": {"on_each_member's_sign": {"agree": 2, "disagree": 0}, "on_each_pair's_order": {"agree": 1, "disagree": 0}, "mean_difference": -0.1, "mean_absolute_difference_as_percent_of_the_mean_size": 6.4, "mean_absolute_difference_in_changes_between_members_as_percent_of_their_mean_size": 4.7}, "ωB97M-V against r²SCAN+rVV10": {"on_each_member's_sign": {"agree": 2, "disagree": 0}, "on_each_pair's_order": {"agree": 1, "disagree": 0}, "mean_difference": 0.115, "mean_absolute_difference_as_percent_of_the_mean_size": 7.3, "mean_absolute_difference_in_changes_between_members_as_percent_of_their_mean_size": 7.0}, "RPBE against r²SCAN+rVV10": {"on_each_member's_sign": {"agree": 2, "disagree": 0}, "on_each_pair's_order": {"agree": 1, "disagree": 0}, "mean_difference": 0.825, "mean_absolute_difference_as_percent_of_the_mean_size": 52.7, "mean_absolute_difference_in_changes_between_members_as_percent_of_their_mean_size": 11.6}}}, {"quantity": "the adsorption energy, in eV", "methods_and_checks": [{"for": ["Ge, at a surface Ge atom"], "about": "Plane-wave PAW DFT on slabs in the DFT code, with no zero-point terms. A learned potential proposed the structures, r²SCAN+rVV10 converged them, and any other method is a single point on those. This sort of step hasn't been checked against measurements. Where 17 of our saddles' energies from the gas were set against experiments, mostly for small molecules on silicon and metals, r²SCAN+rVV10 was off by 0.38 eV on average (70% of their mean size), and too low in 16. On the same structures the error was 0.30 eV (55%) in rev-vdW-DF2, 0.28 eV (51%) in RPBE. RPBE has no dispersion term, so can put a state that dispersion binds, as it does a large adsorbed molecule, far too high. The methods' agreement is therefore also counted without it."}, {"for": ["Si, at a surface Si atom"], "about": "Plane-wave PAW DFT on slabs in the DFT code, with no zero-point terms. A learned potential proposed the structures, r²SCAN+rVV10 converged them, and any other method is a single point on those. This sort of step hasn't been checked against measurements. Where 17 of our saddles' energies from the gas were set against experiments, mostly for small molecules on silicon and metals, r²SCAN+rVV10 was off by 0.38 eV on average (70% of their mean size), and too low in 16. On the same structures the error was 0.30 eV (55%) in rev-vdW-DF2, 0.28 eV (51%) in RPBE. RPBE has no dispersion term, so can put a state that dispersion binds, as it does a large adsorbed molecule, far too high. The methods' agreement is therefore also counted without it. A value “on a cluster” is a hybrid's on the slab, corrected to the named method on a cluster that is cut from it, and so isn't independent of that hybrid's."}], "members": [{"member": "Ge, at a surface Ge atom", "r²SCAN+rVV10": -0.12, "HSE06-D3(BJ)": -0.17, "rev-vdW-DF2": -0.1, "RPBE": 0.33, "ωB97M-V": -0.17}, {"member": "Si, at a surface Si atom", "note": "Its own record lists a doubt.", "r²SCAN+rVV10": -0.1, "CCSD(T) on a cluster": -0.13, "HSE06-D3(BJ)": -0.16, "rev-vdW-DF2": -0.11, "RPBE": 0.12, "ωB97M-V": -0.13}], "agreement": {"margin": 0.03, "all methods but RPBE and CCSD(T) on a cluster": {"on_each_member's_sign": {"agree": 2, "disagree": 0}, "on_each_pair's_order": {"agree": 0, "disagree": 0, "too_close_to_tell": 1}}, "all methods": {"on_each_member's_sign": {"agree": 0, "disagree": 2}, "on_each_pair's_order": {"agree": 0, "disagree": 1}}, "HSE06-D3(BJ) against r²SCAN+rVV10": {"on_each_member's_sign": {"agree": 2, "disagree": 0}, "on_each_pair's_order": {"agree": 0, "disagree": 0, "too_close_to_tell": 1}, "mean_difference": -0.055, "mean_absolute_difference_as_percent_of_the_mean_size": 50.0, "mean_absolute_difference_in_changes_between_members_as_percent_of_their_mean_size": null}, "rev-vdW-DF2 against r²SCAN+rVV10": {"on_each_member's_sign": {"agree": 2, "disagree": 0}, "on_each_pair's_order": {"agree": 0, "disagree": 0, "too_close_to_tell": 1}, "mean_difference": 0.005, "mean_absolute_difference_as_percent_of_the_mean_size": 13.6, "mean_absolute_difference_in_changes_between_members_as_percent_of_their_mean_size": null}, "ωB97M-V against r²SCAN+rVV10": {"on_each_member's_sign": {"agree": 2, "disagree": 0}, "on_each_pair's_order": {"agree": 0, "disagree": 0, "too_close_to_tell": 1}, "mean_difference": -0.04, "mean_absolute_difference_as_percent_of_the_mean_size": 36.4, "mean_absolute_difference_in_changes_between_members_as_percent_of_their_mean_size": null}, "RPBE against r²SCAN+rVV10": {"on_each_member's_sign": {"agree": 0, "disagree": 2}, "on_each_pair's_order": {"agree": 0, "disagree": 0, "too_close_to_tell": 1}, "mean_difference": 0.335, "mean_absolute_difference_as_percent_of_the_mean_size": 304.5, "mean_absolute_difference_in_changes_between_members_as_percent_of_their_mean_size": null}}}, {"quantity": "the reaction energy, in eV", "methods_and_checks": [{"for": ["Ge, at a surface Ge atom"], "about": "Plane-wave PAW DFT on slabs in the DFT code, with no zero-point terms. A learned potential proposed the structures, r²SCAN+rVV10 converged them, and any other method is a single point on those. This sort of step hasn't been checked against measurements. Where 17 of our saddles' energies from the gas were set against experiments, mostly for small molecules on silicon and metals, r²SCAN+rVV10 was off by 0.38 eV on average (70% of their mean size), and too low in 16. On the same structures the error was 0.30 eV (55%) in rev-vdW-DF2, 0.28 eV (51%) in RPBE. RPBE has no dispersion term, so can put a state that dispersion binds, as it does a large adsorbed molecule, far too high. The methods' agreement is therefore also counted without it."}, {"for": ["Si, at a surface Si atom"], "about": "Plane-wave PAW DFT on slabs in the DFT code, with no zero-point terms. A learned potential proposed the structures, r²SCAN+rVV10 converged them, and any other method is a single point on those. This sort of step hasn't been checked against measurements. Where 17 of our saddles' energies from the gas were set against experiments, mostly for small molecules on silicon and metals, r²SCAN+rVV10 was off by 0.38 eV on average (70% of their mean size), and too low in 16. On the same structures the error was 0.30 eV (55%) in rev-vdW-DF2, 0.28 eV (51%) in RPBE. RPBE has no dispersion term, so can put a state that dispersion binds, as it does a large adsorbed molecule, far too high. The methods' agreement is therefore also counted without it. A value “on a cluster” is a hybrid's on the slab, corrected to the named method on a cluster that is cut from it, and so isn't independent of that hybrid's."}], "members": [{"member": "Ge, at a surface Ge atom", "r²SCAN+rVV10": 0.16, "HSE06-D3(BJ)": 0.03, "rev-vdW-DF2": 0.15, "RPBE": 0.27, "ωB97M-V": 0.1}, {"member": "Si, at a surface Si atom", "note": "Its own record lists a doubt.", "r²SCAN+rVV10": 0.61, "CCSD(T) on a cluster": 0.53, "HSE06-D3(BJ)": 0.46, "rev-vdW-DF2": 0.56, "RPBE": 0.68, "ωB97M-V": 0.6}], "agreement": {"margin": 0.03, "all methods but RPBE and CCSD(T) on a cluster": {"on_each_member's_sign": {"agree": 1, "disagree": 0, "too_close_to_tell": 1}, "on_each_pair's_order": {"agree": 1, "disagree": 0}}, "all methods": {"on_each_member's_sign": {"agree": 1, "disagree": 0, "too_close_to_tell": 1}, "on_each_pair's_order": {"agree": 1, "disagree": 0}}, "HSE06-D3(BJ) against r²SCAN+rVV10": {"on_each_member's_sign": {"agree": 1, "disagree": 0, "too_close_to_tell": 1}, "on_each_pair's_order": {"agree": 1, "disagree": 0}, "mean_difference": -0.14, "mean_absolute_difference_as_percent_of_the_mean_size": 36.4, "mean_absolute_difference_in_changes_between_members_as_percent_of_their_mean_size": 4.4}, "rev-vdW-DF2 against r²SCAN+rVV10": {"on_each_member's_sign": {"agree": 2, "disagree": 0}, "on_each_pair's_order": {"agree": 1, "disagree": 0}, "mean_difference": -0.03, "mean_absolute_difference_as_percent_of_the_mean_size": 7.8, "mean_absolute_difference_in_changes_between_members_as_percent_of_their_mean_size": 8.9}, "ωB97M-V against r²SCAN+rVV10": {"on_each_member's_sign": {"agree": 2, "disagree": 0}, "on_each_pair's_order": {"agree": 1, "disagree": 0}, "mean_difference": -0.035, "mean_absolute_difference_as_percent_of_the_mean_size": 9.1, "mean_absolute_difference_in_changes_between_members_as_percent_of_their_mean_size": 11.1}, "RPBE against r²SCAN+rVV10": {"on_each_member's_sign": {"agree": 2, "disagree": 0}, "on_each_pair's_order": {"agree": 1, "disagree": 0}, "mean_difference": 0.09, "mean_absolute_difference_as_percent_of_the_mean_size": 23.4, "mean_absolute_difference_in_changes_between_members_as_percent_of_their_mean_size": 8.9}}}]}